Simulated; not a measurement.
{"formula": "CaSiO3", "space_group": "C2/c", "property": "point defect", "of": {"defect": "interstitial Ca"}, "method": {"name": "r²SCAN supercell at one k-point, searched from several starting structures in PBEsol, relaxed in VASP, given its energies by single points in our DFT code, corrected for its size, and set against HSE06's band edges", "program": "VASP 6.6.1 for the supercells' structures, with our DFT code for their energies, our DFT code for the band edges and the permittivity, and pydefect 0.10.1 for the correction", "known_error": "This sort of defect wasn't checked systematically, but donors' levels deeper than 0.1 eV were 0.4 eV from measured ones on average, and anion vacancies' 0.6 eV; formation energies were 0.5 eV off for Schottky and Frenkel pairs, nearly all in halides, and a like calculation of neutral oxygen vacancies was 0.8 eV off. All those tests but the oxygen vacancies' had VASP's energies for the supercells, and not our DFT code's. The cells weren't relaxed again in our DFT code, which would usually change the energies only slightly."}, "notes": ["Charges from +2 to 0 were calculated, in a supercell of 180 atoms whose images lie 11.8 Å apart. There, at one mean-value k-point, away from Γ, VASP relaxed seven defect structures with PBEsol, and then, with r²SCAN, the best at each charge that the defect held. A relaxation stops, often at its first step in the second functional, once it is predicted to gain under 4 meV more in the first or 8 meV in the second, and that gain is counted. One that runs out of steps may have up to 50 meV left. The size correction (after Kumagai and Oba) uses a static permittivity of 7.6 to 10.1 by axis.", "Only its likeliest places were calculated, so a lower one may have been missed. Only the nearest neighbours are listed, so longer bonds may be left out. HSE06 often makes so wide a gap too narrow, by a few tenths of an eV or, in the widest, by over 2 eV, so levels may lie further from one edge or both than is given, and one just inside the true gap may be missed. The edges' error also passes into the formation energies of charged states, and of those with a shallow or localised carrier.", "The remaining notes are on the crystal's structure and ground state.", "A real form can lie above another if it is made at high pressure or temperature. DFT can also misrank two forms, as r²SCAN puts rutile above anatase, and hcp Co above bcc.", "The gap in r²SCAN is typically 20 to 30% too narrow, by our tests."], "caution": "Some of these results are doubtful; see the notes after them.", "values": {"host_band_gap_eV": 6.54, "stable_charges": [2, 1], "further_charges_may_be_stable": true, "transition_levels": [{"charges": "+2/+1", "above_valence_band_eV": null, "below_conduction_band_eV": null}], "formation_energy_with_fermi_level_at_valence_band_top_eV": {"+2": -6.02, "+1": null}, "formation_energy_with_fermi_level_in_mid_gap_eV": 0.52, "growth_for_these_energies": {"favours_the_defect": "most", "chemical_potentials_from_elements_at_0_K_eV": {"Ca": -2.46}, "in_equilibrium_with": ["elemental Si", "solid Ca₃Si₂O₇ from the Materials Project"]}, "opposite_growth": {"chemical_potentials_from_elements_at_0_K_eV": {"Ca": -6.13}, "in_equilibrium_with": ["O₂ gas at 1000 K and 1 bar", "solid SiO₂ from the Materials Project"], "adds_to_formation_energy_eV": 3.68}, "unpaired_electrons": {"+2": 0, "+1": 1}}, "structure": {"cell": {"a": 6.826, "b": 11.846, "c": 19.59, "beta": 90.65}, "sites": [["Ca", "4a", 0, 0, 0], ["Ca", "4e", 0, 0.0045, 0.25], ["Ca", "4e", 0, 0.3288, 0.25], ["Ca", "4e", 0, 0.6578, 0.25], ["Ca", "8f", 0.0111, 0.3355, 0.5004], ["Si", "8f", 0.0933, 0.1703, 0.6279], ["Si", "8f", 0.2016, 0.2027, 0.1222], ["Si", "8f", 0.2066, 0.4615, 0.1249], ["O", "8f", 0.0517, 0.0574, 0.8739], ["O", "8f", 0.0561, 0.2815, 0.8748], ["O", "8f", 0.1096, 0.3327, 0.1237], ["O", "8f", 0.1452, 0.1491, 0.1936], ["O", "8f", 0.1523, 0.1546, 0.0479], ["O", "8f", 0.1547, 0.4876, 0.6974], ["O", "8f", 0.1581, 0.4849, 0.5524], ["O", "8f", 0.1911, 0.1721, 0.7022], ["O", "8f", 0.2009, 0.1703, 0.5565]], "relaxed_in": "r²SCAN", "starting_structure": "a measured one from the Crystallography Open Database"}, "ground_state": {"method": "r²SCAN", "program": "our DFT code", "energy_above_hull_meV_per_atom": 17, "magnetic_order": "none"}, "notes_on_the_results": {"notes": ["Aligned by the mean electrostatic potential, HSE06's valence-band top lies 0.79 eV below r²SCAN's, and its conduction-band bottom 0.30 eV above r²SCAN's, whose gap is 5.45 eV with the supercell's settings. Unless it is said below, a deep level stays put while those edges move, so its depth changes by that edge's shift.", "The formation energies and levels are from single points in our DFT code with r²SCAN, at the same k-point, on the structures that VASP relaxed: the perfect cell's and the defect's at charges of +2, +1 and 0, and also as the trapped electron distorts it. The elements' energies are our DFT code's too, as the chemical potentials are. The structures, the spins, the orbitals that decide which states count, the band masses and the relaxation that follows a capture are VASP's. So are r²SCAN's own gap and band edges above.", "It isn't known whether the defect can turn negative.", "At a charge of +2, it has 9 O at 2.37 to 2.81 Å and 3 Si at 2.66 Å. At a charge of +1 the defect has the localised electron. 33% of its orbital is on one Si, with 48% in all on three O nearby. The Si's 4 bonds to O, of 1.60 to 1.66 Å, lengthen by between 0.06 and 0.26 Å. The Si moves 0.42 Å relative to those neighbours.", "From its element at 0 K, whatever else that would form, it costs 2.46 eV less.", "The following capture's numbers are only for information, and aren't settled, since the energy of one of its two charges isn't. At a charge of +1 the defect can capture a hole from the valence-band top, which frees 5.22 eV. The atoms then move, by 3.4 amu^½ Å in mass-weighted distance, and give 2.76 eV to phonons, so the emission peaks at 2.47 eV. Of that relaxation, 0.31 eV is the correction for the cell's size, mostly for the ions' polarisation beyond it. The motion and its forces are only those within the cell. By the forces that set off that motion, the phonons' mean energy is 66 meV, and so the Huang–Rhys factor is 42. That makes the band 1.01 eV wide at half its height in the cold, and 1.09 eV at 300 K. The two states' parabolas cross 0.55 eV up, which is the classical barrier to capture without light. Any error in HSE06's gap passes into these energies.", "These further numbers aren't settled. A state at a charge of 0 isn't counted, since this method can't put a further, loosely held electron on the same footing as the trapped first one. If it is counted, then by r²SCAN's own states, at +2, +1 and 0, without the trapped one, (+1/0) lies 0.12 eV inside the conduction band. A carrier in a wide orbital is counted from its band edge there, and moves with it from r²SCAN to HSE06. The energy of so spread an electron depends on the cell. At its one k-point, the perfect crystal's lowest empty level lies 0.42 eV above the conduction-band bottom.", "At a charge of +1 the electron is loosely trapped. In our tests such ones came out up to 1.1 eV deeper than in HSE06, so that charge's energy and levels aren't settled. Whether a charge more negative than +1 is stable isn't known, since that turns on an energy that this method can't give.", "These numbers aren't settled, and are only for information. With the Fermi level at the valence-band top, the formation energy came out at −0.80 eV at a charge of +1 and 5.66 eV or less at 0. A bound isn't a run's energy, but that of the next charge with a weakly bound carrier added. A localised carrier's energy is from an orbital of the distorted cell without it, and moves with its band edge from r²SCAN to HSE06. Counted from the valence-band top, the runs put the level (+2/+1) at 5.22 eV.", "O₂ is taken as no richer than at 1000 K and 1 bar, and all else is at 0 K. With the Fermi level less than 3.01 eV above the valence-band top its energy is below zero, so it would form until it had pushed the Fermi level back.", "The remaining notes are on the crystal's structure and ground state.", "The crystal lies 17 meV per atom above another structure of this formula, a measured one (COD 9005777) in space group P-1."]}, "run_times": {"this_property": ["Our DFT code, r²SCAN single point (60 atoms, 12 k-points): 9 s on 16 vCPUs (AMD EPYC).", "Our DFT code, r²SCAN single point, 5 runs (1 k-point): from 2.1 min (181 atoms, charged cell) to 9.2 min (181 atoms, spin-polarised, charged cell) on 4 vCPUs (Intel Xeon), summing to 24 min.", "Our DFT code, HSE06 single point (60 atoms, 9 k-points): 1.7 min on 32 vCPUs (AMD EPYC).", "Our DFT code, r²SCAN single point with band energies (60 atoms, 30 k-points, bands at 4 k-points): 29 s on 16 vCPUs (AMD EPYC).", "Our DFT code, r²SCAN single point with band energies (60 atoms, 30 k-points, bands at 13 k-points): 2.7 min on 4 vCPUs (Intel Xeon).", "Our DFT code, r²SCAN DFPT Γ-point phonons, permittivity and Born charges with their ground state (60 atoms, 12 k-points, further k-points of its own for the field's response): 4.5 min on 16 vCPUs (AMD EPYC).", "pydefect, finite-size charge corrections, 13 runs: 3 to 11 s each on 4 vCPUs (AMD EPYC), summing to 57 s.", "Its runs, timed or not, include those on the perfect crystal, and any on an element, but not those behind its hull of competing phases."]}}